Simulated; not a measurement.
{"formula": "PdCuAuAl", "space_group": "F-43m", "property": "Bader charges", "method": {"name": "r²SCAN, with Bader's analysis of the density", "program": "our DFT code", "known_error": "In our tests on over 100 crystals, our DFT code's and VASP's mean charges of an element differed by 0.01 e in the median, and by about 0.3 e at most, in perchlorates, where our DFT code's match a calculation with all the electrons."}, "notes": ["A Bader charge is not an oxidation state: in a salt it's usually smaller, and in an alloy it also counts how the atoms share the space.", "Our own script averages the atoms' charges, and gives any maximum of the density on a bond between two like atoms of a non-metal or metalloid to those atoms.", "Electrons between the atoms, as in an electride, count as an atom's unless the density has a maximum there.", "The values leave out spin–orbit coupling."], "values": {"mean_charges_e": {"Pd": -0.88, "Cu": 0.26, "Au": -1.3, "Al": 1.92}, "mean_basin_volumes_Å3": {"Pd": 18.4, "Cu": 11.0, "Au": 21.5, "Al": 6.3}}, "structure": {"cell": {"a": 6.118}, "sites": [["Pd", "4a", 0, 0, 0], ["Cu", "4c", 0.25, 0.25, 0.25], ["Au", "4b", 0.5, 0.5, 0.5], ["Al", "4d", 0.75, 0.75, 0.75]], "relaxed_in": "r²SCAN", "starting_structure": "a calculated one from the Alexandria database"}, "ground_state": {"method": "r²SCAN", "program": "our DFT code", "energy_above_hull_meV_per_atom": 38, "magnetic_order": "none"}, "notes_on_the_results": {"notes": ["The remaining notes are on the crystal's structure and ground state.", "The crystal's relaxation began in space group I-4m2 with 4 atoms in the primitive cell, and ended within 0.03 Å of the higher symmetry of space group F-43m."]}, "run_times": {"this_property": ["Our DFT code, r²SCAN single point with Bader charges (4 atoms, 16×16×16 k-mesh): 29 s on 4 vCPUs (AMD EPYC)."]}}